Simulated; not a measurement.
{"formula": "Ag2ZnGa5", "space_group": "C2/m", "property": "optical response and colour of a metal", "method": {"name": "r²SCAN", "program": "dft", "known_error": "In our tests on 21 metals, its reflectance near 633 nm missed the measured one by 4 percentage points in the median, but by 19 to 28 in copper, TiN and AuAl₂, and in an earlier test by 38 in VN."}, "notes": ["The spectrum is that of independent particles, without local fields or spin–orbit coupling. The free electrons' damping isn't calculated, but taken as 0.1 eV. The transitions between bands are smeared by 0.1 eV, and their lifetimes, which would smooth peaks and dips, are left out.", "A reflectance is a flat surface's at normal incidence, and the colour is that of its mirror reflection in daylight. They and ε are means over polarisations. The film is free-standing and has that mean ε, and the sunlight is AM1.5G. The sphere is far smaller than the wavelength, and a value for a range is a mean over photon energy.", "r²SCAN puts the filled d bands of Ag too high, so any transitions from them begin too low, in a true metal by some tenths of an eV.", "The lowest plasmon is taken as the first energy at which ε₁ rises through zero with an ε₂ under 2, or under 5 if that zero is sharp. The strongest peak of energy loss can lie far higher. Over 8 eV ε₁ often grazes zero, so the plasmon can be many eV wide, and another zero could have counted. Its energy hasn't been tested against measurement."], "structure": {"cell": {"a": 9.065, "b": 6.029, "c": 5.578, "beta": 115.72}, "sites": [["Ag", "2a", 0, 0, 0], ["Ag", "2b", 0, 0.5, 0], ["Zn", "2c", 0, 0, 0.5], ["Ga", "2d", 0, 0.5, 0.5], ["Ga", "4e", 0.25, 0.25, 0], ["Ga", "4f", 0.25, 0.25, 0.5]], "relaxed_in": "r²SCAN", "starting_structure": "a calculated one from the Alexandria database"}, "values": {"unscreened_plasma_energy_of_free_electrons_eV": 8.29, "least_unscreened_plasma_energy_over_polarisations_eV": 7.66, "polarisation_of_plasmon_and_onset": "in the direction in which the crystal conducts best", "lowest_plasmon_eV": 12.72, "interband_onset_eV": null, "reflectance_percent": {"450 nm": 82, "550 nm": 81, "633 nm": 82, "650 nm": 82}, "permittivity_at_633_nm": {"ε1": -33, "ε2": 27}, "interband_ε2": {"0.5 eV": 140, "0.75 eV": 71, "1 eV": 55, "1.25 eV": 41, "1.5 eV": 38, "2 eV": 24, "3 eV": 9.5, "5 eV": 2.7}, "plasmonic_quality_−ε1/ε2_at_633_nm": 1.2, "colour_CIELAB": {"L*": 92, "a*": 0, "b*": 0, "C*": 0}, "sunlight_absorbed_by_an_opaque_piece_percent": 17, "daylight_through_a_10_nm_film_percent": 12, "width_of_hyperbolic_range_eV": 0.0, "absorption_of_a_small_sphere_in_water_um2_per_um3": {"400 to 700 nm": 6.1, "700 to 1350 nm": 1.7}, "mean_interband_ε2_from_800_to_2500_nm": 62}, "ground_state": {"method": "r²SCAN", "program": "dft", "energy_above_hull_meV_per_atom": 108, "magnetic_order": "none"}, "notes_on_the_results": {"notes": ["The free electrons' plasma energy is 8.29 eV (9.0 along b, 8.1 nearly perpendicular to the ab plane and 7.7 at 9° from a). The plasmon is given for light polarised in the direction in which the crystal conducts best. With the transitions between bands, the lowest plasmon lies at 12.72 eV, where that polarisation's ε₁ rises through zero and ε₂, with the free electrons' part, is 0.60.", "For light polarised in the direction in which the crystal conducts best, the ε₂ of the transitions between bands is already over 1 at 0.3 eV, the lowest energy that is looked at, so no onset is given. A clear window, in which it stays under 1 just above the plasmon, is looked for only where the plasmon lies under 5 eV.", "At 633 nm, by axis, ε is −40 + 18i along b, −32 + 28i nearly perpendicular to the ab plane and −27 + 34i at 4° from a. Depending on the polarisation, the reflectance runs from 77 to 88%, a contrast of 11 points.", "The absorption of a small sphere of it in water has no strong, clear peak between 0.5 and 5 eV, but rises to 105 μm² per μm³ by 5 eV. The sphere's plasmon needs ε₁ near −3.5 and a small ε₂.", "The remaining notes are on the crystal's structure and ground state.", "The crystal's relaxation began in space group P-1 with 8 atoms in the primitive cell, and ended within 0.03 Å of the higher symmetry of space group C2/m."]}, "run_times": {"this_property": ["r²SCAN single point with independent-particle optics (8 atoms, 441 k-points, 103 bands, k·p interpolation between the k-points): 2.1 min on 16 vCPUs (AMD EPYC)."]}}